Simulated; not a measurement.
{"formula": "Mg2Ni5AlB2", "space_group": "P4/mbm", "property": "magnetic ground state among collinear orders", "method": {"name": "r²SCAN", "program": "dft", "known_error": "On metals of V to Ni other than oxides and halides in our tests, it told rightly whether a magnet has a net moment or is an antiferromagnet in 82 of 96, made strong magnets' net moments 14% too large on average, and gave moments to 13 of 22 that have no magnetic order. Its competing phases and elements may have used any of our builds. Put on one zero, their energies agreed within 0.13 meV per atom in nine of ten, but about one magnetic run in fifty ended in another state."}, "notes": ["The moments are spins alone, and a site's is that within a sphere whose radius is about 0.4 of its atom's shortest bond.", "A label such as Ni1 counts that element's sites, in the structure's order.", "The polarisation is averaged over about 0.1 eV."], "caution": "Some of these results are doubtful; see the notes after them.", "values": {"magnetic_order": "ferromagnetic", "kind_of_order_is_decided_in_this_method": false, "net_moment_μB_per_formula_unit": 0.36, "magnetisation_T": 0.039, "site_moments_μB": {"Ni1": 0.03, "Ni2": 0.08}, "spin_polarisation_at_fermi_level_percent": 4, "list_of_orders": [{"order": "parallel spins", "energy_meV_per_magnetic_atom": 0}, {"order": "no moments", "energy_meV_per_magnetic_atom": 0.6}]}, "structure": {"cell": {"a": 8.669, "c": 2.905}, "sites": [["Mg", "4g", 0.1772, 0.6772, 0], ["Ni", "2c", 0, 0.5, 0.5], ["Ni", "8j", 0.0688, 0.2236, 0.5], ["Al", "2a", 0, 0, 0], ["B", "4g", 0.3795, 0.8795, 0]], "relaxed_in": "r²SCAN", "starting_structure": "a calculated one from the Alexandria database"}, "ground_state": {"method": "r²SCAN", "program": "dft", "energy_above_hull_meV_per_atom": 9}, "notes_on_the_results": {"notes": ["By their coarse meshes of k-points, the list's energies can be several meV off.", "The magnetic order is undecided, since the lowest states are too close to rank with confidence. One of them has no moments, and the values are for another. DFT often gives a metal weak moments that the real one lacks, so this one's may not be real.", "This is the lowest state found from eight collinear starts. The list's distances and energies, per magnetic atom, are from rougher runs with fewer k-points, on the structure relaxed from parallel spins. With the full k-points, and relaxed only where that promised a gain, the best other state lies 0.7 meV per magnetic atom higher. The atoms that count as magnetic here are 4/5 of the Ni."]}}